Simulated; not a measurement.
{"formula": "ZrSeSI2", "space_group": "P-1", "property": "orbital make-up of the electronic states", "method": {"name": "r²SCAN+rVV10, with Löwdin's projections of the states", "program": "our DFT code", "known_error": "In our tests on 61 crystals, our DFT code and VASP agreed within 0.05 eV on a centre and 1 point on a share nine times in ten, but another choice of orbitals often changes a share by 10 to 60% of itself, and typically moves a centre by 0.1 eV, or by 0.3 for an early metal's d and 0.7 for a metal's p."}, "notes": ["Our DFT code projects the states on free atoms' orbitals, made orthogonal by Löwdin's method, and our own script averages over energy, so counts and shares are approximate.", "A shell's centre is the mean energy of the middle 80% of its filled states, over all its element's atoms, and its marks are the means around their 10% and 90% points. Its count includes its share of the bonds, so a formally empty shell has one too.", "Energies are from the valence-band top, and states are counted down to −17 eV. A shell may have gaps between its marks, so its centre is a mean and needn't be a level. Weight in a distant band can pull a mark far out, and the centre too.", "The shares of the highest filled and the lowest empty state are means over any states that are degenerate with them. Those within 0.3 eV can differ, since a flatter band nearby can outweigh that state.", "The rest of the states lies in shells that aren't named, such as most elements' outer s, or in no orbital, as between the atoms. Most metals' empty p shells aren't projected on, so their neighbours' counts and shares take in part of that weight.", "These states are calculated without spin–orbit coupling, which would split I 5p and Se 4p.", "The remaining notes are on the crystal's structure and ground state.", "The gap in r²SCAN+rVV10 is typically 20 to 30% too narrow, by our tests."], "values": {"filled_shells": {"Zr 4d": {"electrons_per_atom": 2.8, "centre_eV": null, "lower_mark_eV": null, "upper_mark_eV": -0.7}, "Se 4p": {"electrons_per_atom": 4.1, "centre_eV": -2.78, "lower_mark_eV": null, "upper_mark_eV": -0.5}, "S 3p": {"electrons_per_atom": 4.3, "centre_eV": -3.4, "lower_mark_eV": null, "upper_mark_eV": -0.9}, "I 5p": {"electrons_per_atom": 5.3, "centre_eV": -2.04, "lower_mark_eV": -3.7, "upper_mark_eV": -0.7}}, "shares_within_0.3_eV_of_the_valence_band_top_percent": {"Se 4p": 33, "I 5p": 31, "S 3p": 20, "Zr 4d": 14, "the rest": 2}, "shares_within_0.3_eV_of_the_conduction_band_bottom_percent": {"Zr 4d": 74, "I 5p": 10, "S 3p": 7, "Se 4p": 5, "the rest": 4}, "shares_of_the_highest_filled_state_percent": {"Se 4p": 35, "I 5p": 29, "S 3p": 22, "Zr 4d": 13, "the rest": 1}, "shares_of_the_lowest_empty_state_percent": {"Zr 4d": 70, "I 5p": 11, "Se 4p": 8, "S 3p": 6, "the rest": 5}}, "structure": {"cell": {"a": 7.257, "b": 7.277, "c": 8.175, "alpha": 64.94, "beta": 61, "gamma": 60.09}, "sites": [["Zr", "2i", 0.1369, 0.1331, 0.0019], ["Se", "2i", 0.1588, 0.0581, 0.687], ["S", "2i", 0.2896, 0.7758, 0.9033], ["I", "2i", 0.0253, 0.4053, 0.2464], ["I", "2i", 0.4302, 0.8037, 0.2467]], "relaxed_in": "r²SCAN+rVV10", "starting_structure": "a calculated one from the Open Quantum Materials Database"}, "ground_state": {"method": "r²SCAN+rVV10", "program": "our DFT code", "energy_above_hull_meV_per_atom": 11, "magnetic_order": "none"}, "notes_on_the_results": {"notes": ["Part of Zr 4d lies far down, among the s bands, which pull its lower mark down to −9.1 eV, and can pull its centre too, which comes out at −2.78 eV, so neither is given as a value.", "Part of Se 4p lies far down, among the s bands, which pull its lower mark down to −5.7 eV, so that isn't given as a value.", "Part of S 3p lies far down, among the s bands, which pull its lower mark down to −5.6 eV, so that isn't given as a value."]}, "run_times": {"this_property": ["Our DFT code, r²SCAN+rVV10 single point with density of states (10 atoms, 4×4×4 k-mesh, 648-point k-mesh for the density of states): 40 s on 16 vCPUs (AMD EPYC)."]}}